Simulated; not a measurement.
{"case": "F as an interstitial at the interface of NiSi₂(111) on Si(111), type B", "method": "The results below are calculated by density functional theory, and not measured. Each follows the name of its functional. The learned potential PET-MAD relaxed 164 starting structures. From its lowest, the roomiest holes, forms found in other regions and displacements of the best, r²SCAN in our DFT code (PAW, 500 eV, Gaussian smearing of 0.1 eV) relaxed 33 to 0.02 eV/Å on a shifted 3×3 k-mesh, and gave the listed sites' values on 6×6. The slab has a dipole correction. Its two ends are held, at the distance that PET-MAD's relaxation or else the clean cell gave, unless r²SCAN's stress across it was over 0.3 GPa and so reset that. HSE06, also in our DFT code, ran on the whole cell at r²SCAN's structures. Its value is its difference from r²SCAN on 4×4, added to r²SCAN's. Taking that on 3×3 instead moves the energies and shifts that are given by up to 0.04 eV. For 2 of HSE06's sites our DFT code warned that a state with a gap or unpaired electrons might lie lower, which wasn't pursued. Band edges are the bulk crystal's in the same functional, placed in the cell by the potential at its atoms. For the lower density, only each region's lowest site, and any undistorted rival of a distorted one, were relaxed again by r²SCAN in a wider cell, with spin where they had it and values on 3×3. The meshes leave a change of under about 0.03 eV between the densities unresolved. A site has spin only where a moment is given. Nothing has spin–orbit coupling.", "check_against_measurements": "This method failed its check against measurements: r²SCAN missed 14 segregation and partition energies at silicides and germanides by 0.46 eV (root mean square), against 0.28 eV for guessing zero, though nearly all of those rest on one study each and about half weren't at equilibrium. Its shifts at the lowest site missed 22 measured changes in the effective barrier, mostly at unknown densities of dopant, by 0.26 eV, against 0.29 eV for guessing no change, and had the right sign for only 11 of the 15 that were 0.1 eV or more. No measurement tested the segregation energy from the semiconductor's interior, which site is lowest, the barriers themselves, or any value in HSE06 or at the lower density.", "numerical_checks": "In 24 cases at contacts, r²SCAN single points in VASP came within 0.08 eV of our DFT code's for one segregation energy each and any shift, and a finer k-mesh moved those by up to 0.04 eV. A longer search found no lower site for that energy but for a form of Se in Si that only a dense sheet can take. A slab thinner by a fifth moved four dopants' energies at one contact by up to 0.07 eV from the semiconductor's interior and 0.13 eV from the metal's.", "limits": "This is one ordered interface at 0 K, with one dopant atom in each cell. It has no steps, dislocations, vacancies, clusters or second phases, which can dominate a real sample, and nothing tests whether so much of the dopant would dissolve.", "interface": "Calculated figures here are r²SCAN's, unless another method is named. NiSi₂ (fluorite type, space group Fm-3m, with a = 5.39 Å before straining) is laid with its (111) face on Si(111), and its [−1 0 1] direction along the semiconductor's [1 0 −1]. The semiconductor has r²SCAN's own lattice, and the contact is strained to fit it, by +1.1% both along that direction and across it. That leaves it under a mean tension of 2.2 GPa, which a relaxed film lacks. That stress lowers a dopant's energy inside the contact by about 0.07 eV for each 5 Å³ that it adds, and does the opposite for one that shrinks the crystal. The Si ends in a plane of 4 Si. The next plane has 4 Si, and the one over it 4 Ni. The bonds from the semiconductor to the contact, up to 1.2 times the sum of the covalent radii, are 4 Si–Si of 2.36 Å. In type B the silicide is turned by 180° about the normal. Each Ni atom at the interface has seven Si neighbours. The slab has 29 Å of the semiconductor under 14 Å of the contact. The contact's far face is held on the strained crystal's sites, and is bare. Hydrogen closes every bond of the semiconductor's far face. The learned potential PET-MAD searched over where each crystal ends and how the two lie, with single atoms of Ni and Si added or removed, and r²SCAN relaxed 3 of its lowest structures. The lowest with no twin inside the Si was taken. Short anneals with that potential then found no lower arrangement of the same atoms. The search may have missed a lower structure, and kept only abrupt ones, so any mixing or further reaction of the two crystals is left out. The structure wasn't compared with a measured one.", "definitions": "The segregation energy is that of the cell with F on the lowest site found at the interface, less that with it on the lowest found in one side's interior, both as an interstitial. It is negative where the dopant prefers the interface, which reaches from about 3.1 Å under the boundary to 3.4 Å over it. The boundary is the height at which Si, below, meets NiSi₂. The energies in sites count from that lowest site at the interface. Every cell is neutral and has one dopant, so in an interior too the dopants form a sheet. Its carriers can pass to the other side, 1 to 2 nm away, so that reference isn't a bulk crystal's at a set Fermi level. The shift is the doped cell's barrier for electrons less the clean cell's, from the electrostatic potential at the deep atoms of each side, so that it includes any band bending in the first 1 to 2 nm. The barrier for holes changes by as much the other way. A barrier lies between the Fermi level and a band edge of bulk Si, and is negative where the Fermi level is in that band. F was also tried in place of Ni or Si, with DFT only where the potential put that near the lowest. Sites that replace different atoms are compared at the chemical potentials that the crystals Si and NiSi₂ set.", "warnings": ["Some of these results are doubtful; see the notes after them."], "dopant_density_in_1e14_per_cm2": 1.95, "segregation_energy_eV": {"from the interior of Si": {"r2SCAN": -0.76, "HSE06": -0.8}, "from the interior of NiSi₂": {"r2SCAN": -2.14, "HSE06": -2.06}}, "electron_barrier_shift_eV": {"r2SCAN": -0.53, "HSE06": -0.62}, "lowest_site_at_the_interface": {"relaxed_in": "r2SCAN", "place": "the interface", "sort": "as an interstitial", "height_over_the_boundary_A": -3.1, "neighbours": "1 Si at 1.62 Å", "largest_move_of_another_atom_A": 1.2}, "partition_energy_eV": {"inside NiSi₂ less inside Si": {"r2SCAN": 1.38, "HSE06": 1.26}}, "barriers_eV": {"r2SCAN": {"clean": {"for electrons": 0.69, "for holes": 0.09}, "doped": {"for electrons": 0.16, "for holes": 0.62}}, "HSE06": {"clean": {"for electrons": 0.87, "for holes": 0.28}, "doped": {"for electrons": 0.25, "for holes": 0.9}}}, "at_a_lower_density_in_r2SCAN": {"dopant_density_in_1e14_per_cm2": 0.49, "segregation_energy_eV": {"from the interior of Si": -0.65, "from the interior of NiSi₂": -2.15}, "electron_barrier_shift_eV": -0.13, "neighbours_at_the_interface": "1 Si at 1.62 Å"}, "over_all_sorts_of_site_in_r2SCAN": {"lowest_sort": {"at the interface": "as an interstitial", "inside Si": "as an interstitial", "inside NiSi₂": "in place of Si"}, "segregation_energy_eV": {"from the interior of Si": -0.76, "from the interior of NiSi₂": -1.19}, "electron_barrier_shift_eV": -0.53}, "sites": [{"relaxed_in": "r2SCAN", "place": "the interior of Si", "sort": "as an interstitial", "height_over_the_boundary_A": -15.7, "neighbours": "2 Si at 1.77 Å", "counts_as_the_interface": false, "energy_eV": {"r2SCAN": 0.79}, "raises_the_upper_ends_levels_against_the_lowers_by_eV": {"r2SCAN": 0.77}}, {"relaxed_in": "r2SCAN", "place": "the interior of Si", "sort": "as an interstitial", "height_over_the_boundary_A": -12.6, "neighbours": "2 Si at 1.76 to 1.77 Å", "counts_as_the_interface": false, "energy_eV": {"r2SCAN": 0.76, "HSE06": 0.8}, "raises_the_upper_ends_levels_against_the_lowers_by_eV": {"r2SCAN": 0.74}}, {"relaxed_in": "r2SCAN", "place": "the interface", "sort": "as an interstitial", "height_over_the_boundary_A": -3.1, "neighbours": "1 Si at 1.62 Å", "largest_move_of_another_atom_A": 1.2, "counts_as_the_interface": true, "energy_eV": {"r2SCAN": 0.0, "HSE06": 0.0}, "electron_barrier_shift_eV": {"r2SCAN": -0.53, "HSE06": -0.62}}, {"relaxed_in": "r2SCAN", "place": "the interface", "sort": "as an interstitial", "height_over_the_boundary_A": -1.7, "neighbours": "2 Si at 1.75 to 1.77 Å", "counts_as_the_interface": true, "energy_eV": {"r2SCAN": 0.58}, "electron_barrier_shift_eV": {"r2SCAN": -0.64}}, {"relaxed_in": "r2SCAN", "place": "the interface", "sort": "as an interstitial", "height_over_the_boundary_A": -0.1, "neighbours": "2 Si at 1.74 Å", "counts_as_the_interface": true, "energy_eV": {"r2SCAN": 0.49}, "electron_barrier_shift_eV": {"r2SCAN": -0.45}}, {"relaxed_in": "r2SCAN", "place": "the interface", "sort": "as an interstitial", "height_over_the_boundary_A": -0.1, "neighbours": "1 Si at 1.69 Å", "largest_move_of_another_atom_A": 0.9, "counts_as_the_interface": true, "energy_eV": {"r2SCAN": 0.52}, "electron_barrier_shift_eV": {"r2SCAN": 0.06}}, {"relaxed_in": "r2SCAN", "place": "the interior of NiSi₂", "sort": "as an interstitial", "height_over_the_boundary_A": 6.7, "neighbours": "8 Si at 2.08 to 2.49 Å and 3 Ni at 2.66 to 2.67 Å", "counts_as_the_interface": false, "energy_eV": {"r2SCAN": 2.29}}, {"relaxed_in": "r2SCAN", "place": "the interior of NiSi₂", "sort": "in place of Si", "height_over_the_boundary_A": 6.7, "neighbours": "1 Si at 1.66 Å and 1 Ni at 2.03 Å", "replaces_atom": 105, "moved_off_that_site_A": 1.2, "counts_as_the_interface": false, "energy_eV": {"r2SCAN": 1.19}}, {"relaxed_in": "r2SCAN", "place": "the interior of NiSi₂", "sort": "in place of Si", "height_over_the_boundary_A": 8.1, "neighbours": "1 Si at 1.68 Å and 1 Ni at 2.09 Å", "replaces_atom": 109, "moved_off_that_site_A": 1.1, "counts_as_the_interface": false, "energy_eV": {"r2SCAN": 1.28}, "raises_the_upper_ends_levels_against_the_lowers_by_eV": {"r2SCAN": 0.1}}, {"relaxed_in": "r2SCAN", "place": "the interior of NiSi₂", "sort": "as an interstitial", "height_over_the_boundary_A": 9.7, "neighbours": "8 Si at 2.25 to 2.43 Å and 6 Ni at 2.68 to 2.81 Å", "counts_as_the_interface": false, "energy_eV": {"r2SCAN": 2.14, "HSE06": 2.06}}], "change_in_an_electrons_potential_energy": {"about": "In r²SCAN, with the dopant on that lowest site: the median over the other atoms in slices of 4 Å, against the deep atoms of Si.", "height_over_the_boundary_A": [-30, -27, -22, -17, -14, -10, -6, -2, 2, 6, 10, 14], "eV": [0.0, 0.0, 0.0, 0.0, 0.0, -0.02, -0.02, 0.12, 0.35, 0.47, 0.53, 0.53]}, "structures": {"about": "Cartesian positions in Å, both relaxed in r²SCAN. The doped one has the lowest site at the interface, and began from PET-MAD's relaxed structure. Atoms count from 1.", "cell": [[7.6993, 0.0, 0.0], [-3.8496, 6.6678, 0.0], [0.0, 0.0, 59.7085]], "boundary_z": 38.21, "held_atoms": [1, 2, 8, 9, 15, 16, 22, 23, 29, 30, 31, 32, 111, 113, 114, 121, 123, 124, 131, 133, 134, 141, 143, 144], "clean": ["Si 3.845 2.228 7.995", "Si 5.770 3.340 8.754", "Si -1.931 3.341 11.108", "Si -0.007 4.453 11.895", "Si -0.009 4.453 14.251", "Si 1.916 5.565 15.037", "Si 1.914 5.565 17.394", "Si 1.922 5.563 7.995", "Si -0.003 0.006 8.755", "Si 7.693 0.007 11.109", "Si 1.918 1.119 11.895", "Si 1.916 1.119 14.252", "Si 3.841 2.231 15.037", "Si 3.839 2.231 17.394", "Si -0.003 2.229 7.996", "Si 1.921 3.341 8.756", "Si 1.919 3.341 11.110", "Si 3.843 4.453 11.896", "Si 3.841 4.453 14.252", "Si -1.934 5.565 15.037", "Si -1.935 5.565 17.394", "Si -1.929 5.562 7.995", "Si 3.846 0.006 8.754", "Si 3.843 0.007 11.109", "Si 5.767 1.119 11.895", "Si 5.766 1.119 14.251", "Si -0.009 2.231 15.037", "Si -0.011 2.231 17.394", "H 3.842 2.230 6.500", "H 1.920 5.561 6.500", "H 0.000 2.229 6.501", "H -1.929 5.562 6.500", "Si 7.688 0.009 18.180", "Si 7.686 0.010 20.537", "Si 1.911 1.121 21.322", "Si 1.910 1.122 23.679", "Si 3.834 2.234 24.465", "Si 3.832 2.234 26.822", "Si 5.756 3.346 27.607", "Si 5.755 3.346 29.964", "Si -0.020 4.458 30.750", "Si -0.023 4.459 33.107", "Si 1.902 5.571 33.892", "Si 5.763 3.343 18.180", "Si -1.938 3.343 20.537", "Si -0.013 4.455 21.322", "Si -0.015 4.456 23.679", "Si 1.909 5.567 24.465", "Si 1.907 5.568 26.822", "Si 7.681 0.012 27.607", "Si 7.680 0.012 29.964", "Si 1.905 1.124 30.750", "Si 1.902 1.125 33.107", "Si 3.826 2.237 33.892", "Si 3.839 0.009 18.180", "Si 3.837 0.010 20.537", "Si 5.761 1.121 21.322", "Si 5.759 1.122 23.679", "Si -0.016 2.233 24.465", "Si -0.018 2.234 26.822", "Si 1.907 3.346 27.607", "Si 1.905 3.346 29.964", "Si 3.829 4.458 30.750", "Si 3.827 4.459 33.107", "Si -1.948 5.571 33.892", "Si 1.914 3.343 18.180", "Si 1.912 3.344 20.536", "Si 3.836 4.455 21.322", "Si 3.834 4.456 23.679", "Si -1.941 5.567 24.465", "Si -1.943 5.568 26.822", "Si 3.831 0.012 27.607", "Si 3.830 0.012 29.964", "Si 5.754 1.124 30.750", "Si 5.752 1.125 33.107", "Si -0.023 2.237 33.892", "Si 1.907 5.567 36.251", "Si 7.682 0.010 37.032", "Si 7.652 0.027 39.392", "Ni 1.877 5.584 40.234", "Si 1.863 5.592 42.462", "Si 1.875 1.140 40.777", "Ni -0.063 4.481 43.215", "Si 3.831 2.233 36.251", "Si 5.757 3.344 37.032", "Si 5.728 3.361 39.393", "Ni 3.802 2.250 40.234", "Si 3.788 2.258 42.462", "Si -0.050 4.474 40.777", "Ni 1.862 1.147 43.215", "Si -1.943 5.567 36.251", "Si 3.832 0.010 37.032", "Si 3.803 0.027 39.393", "Ni -1.973 5.584 40.235", "Si -1.987 5.591 42.462", "Si 5.725 1.140 40.777", "Ni 3.787 4.481 43.215", "Si -0.018 2.233 36.251", "Si 1.907 3.344 37.032", "Si 1.878 3.361 39.392", "Ni -0.048 2.250 40.234", "Si -0.062 2.258 42.462", "Si 3.800 4.474 40.777", "Ni 5.712 1.147 43.215", "Si 5.732 1.135 45.525", "Si 1.866 3.367 43.935", "Ni 3.811 0.021 46.274", "Si 3.834 0.008 48.603", "Si -0.035 2.242 47.041", "Ni -1.935 5.562 49.360", "Si -1.929 5.558 51.691", "Si 5.766 1.115 50.157", "Ni 3.845 4.446 52.450", "Si 3.846 0.001 53.209", "Si 3.808 4.469 45.525", "Si 3.790 0.034 43.935", "Ni 1.886 3.355 46.274", "Si 1.909 3.342 48.603", "Si -1.960 5.576 47.041", "Ni -0.011 2.228 49.360", "Si -0.004 2.224 51.691", "Si 3.842 4.449 50.157", "Ni 5.770 1.112 52.450", "Si 1.921 3.335 53.209", "Si 1.883 1.135 45.525", "Si 5.715 3.368 43.935", "Ni 7.661 0.022 46.274", "Si 7.684 0.008 48.603", "Si 3.814 2.242 47.041", "Ni 1.914 5.561 49.360", "Si 1.920 5.558 51.691", "Si 1.917 1.115 50.157", "Ni -0.004 4.446 52.450", "Si 7.695 0.001 53.209", "Si -0.042 4.468 45.525", "Si 7.640 0.033 43.935", "Ni 5.736 3.355 46.274", "Si 5.759 3.342 48.603", "Si 1.890 5.576 47.041", "Ni 3.839 2.228 49.360", "Si 3.845 2.224 51.691", "Si -0.008 4.449 50.157", "Ni 1.921 1.112 52.450", "Si 5.771 3.335 53.209"], "doped": ["Si 3.845 2.228 7.803", "Si 5.770 3.340 8.562", "Si -1.935 3.344 10.917", "Si -0.011 4.456 11.705", "Si -0.016 4.458 14.062", "Si 1.908 5.570 14.846", "Si 1.903 5.573 17.203", "Si 1.922 5.563 7.804", "Si -0.003 0.006 8.563", "Si 7.690 0.010 10.918", "Si 1.914 1.122 11.706", "Si 1.909 1.125 14.063", "Si 3.833 2.237 14.849", "Si 3.828 2.240 17.206", "Si -0.003 2.229 7.805", "Si 1.921 3.341 8.565", "Si 1.915 3.344 10.919", "Si 3.839 4.455 11.705", "Si 3.834 4.458 14.062", "Si -1.942 5.570 14.849", "Si -1.947 5.573 17.207", "Si -1.929 5.562 7.804", "Si 3.846 0.006 8.563", "Si 3.840 0.010 10.918", "Si 5.764 1.122 11.705", "Si 5.759 1.125 14.061", "Si -0.017 2.237 14.849", "Si -0.023 2.240 17.206", "H 3.842 2.230 6.308", "H 1.920 5.561 6.309", "H 0.000 2.229 6.310", "H -1.929 5.562 6.309", "Si 7.675 0.017 17.991", "Si 7.669 0.020 20.348", "Si 1.895 1.132 21.127", "Si 1.890 1.135 23.481", "Si 3.809 2.245 24.276", "Si 3.801 2.247 26.632", "Si 5.733 3.362 27.381", "Si 5.730 3.365 29.720", "Si -0.069 4.466 30.552", "Si -0.106 4.452 32.908", "Si 1.871 5.590 33.429", "Si 5.751 3.351 17.995", "Si -1.953 3.354 20.354", "Si -0.029 4.467 21.138", "Si -0.033 4.470 23.497", "Si 1.888 5.581 24.292", "Si 1.883 5.584 26.654", "Si 7.660 0.030 27.436", "Si 7.658 0.034 29.799", "Si 1.875 1.143 30.618", "Si 1.867 1.146 32.991", "Si 3.788 2.257 33.794", "Si 3.827 0.017 17.991", "Si 3.823 0.020 20.348", "Si 5.745 1.131 21.138", "Si 5.739 1.134 23.497", "Si -0.032 2.245 24.274", "Si -0.034 2.246 26.630", "Si 1.881 3.358 27.436", "Si 1.877 3.358 29.799", "Si 3.825 4.463 30.545", "Si 3.845 4.449 32.897", "Si -1.985 5.595 33.796", "Si 1.902 3.352 17.991", "Si 1.896 3.356 20.348", "Si 3.819 4.467 21.138", "Si 3.813 4.470 23.497", "Si -1.961 5.586 24.275", "Si -1.966 5.592 26.630", "Si 3.803 0.030 27.437", "Si 3.795 0.035 29.800", "Si 5.725 1.168 30.548", "Si 5.717 1.203 32.903", "Si -0.056 2.256 33.796", "Si 1.851 5.599 37.586", "Si 7.705 0.082 37.080", "Si 7.719 0.099 39.416", "Ni 1.849 5.602 40.016", "Si 1.854 5.598 42.355", "Si 1.847 1.158 40.884", "Ni -0.047 4.500 43.199", "Si 3.802 2.276 36.184", "Si 5.708 3.373 37.028", "Si 5.698 3.380 39.416", "Ni 3.779 2.273 40.271", "Si 3.780 2.266 42.499", "Si -0.068 4.499 40.789", "Ni 1.854 1.153 43.246", "Si -1.995 5.573 36.185", "Si 3.702 0.086 37.074", "Si 3.679 0.101 39.412", "Ni -2.002 5.595 40.272", "Si -1.996 5.596 42.499", "Si 5.696 1.146 40.789", "Ni 3.755 4.500 43.201", "Si -0.086 2.272 36.185", "Si 1.858 3.289 37.077", "Si 1.851 3.270 39.414", "Ni -0.082 2.273 40.269", "Si -0.073 2.265 42.498", "Si 3.760 4.499 40.794", "Ni 5.704 1.126 43.198", "Si 5.734 1.122 45.522", "Si 1.857 3.378 43.956", "Ni 3.815 0.020 46.286", "Si 3.841 0.005 48.610", "Si -0.037 2.244 47.040", "Ni -1.930 5.555 49.360", "Si -1.929 5.558 51.691", "Si 5.770 1.114 50.160", "Ni 3.845 4.446 52.450", "Si 3.846 0.001 53.209", "Si 3.797 4.476 45.522", "Si 3.786 0.038 43.956", "Ni 1.888 3.355 46.287", "Si 1.916 3.339 48.611", "Si -1.958 5.572 47.041", "Ni -0.009 2.227 49.360", "Si -0.004 2.224 51.691", "Si 3.846 4.447 50.160", "Ni 5.770 1.112 52.450", "Si 1.921 3.335 53.209", "Si 1.885 1.135 45.549", "Si 5.706 3.374 43.918", "Ni 7.663 0.022 46.287", "Si 7.690 0.005 48.611", "Si 3.819 2.244 47.041", "Ni 1.920 5.559 49.366", "Si 1.920 5.558 51.691", "Si 1.921 1.113 50.155", "Ni -0.004 4.446 52.450", "Si 7.695 0.001 53.209", "Si -0.030 4.475 45.522", "Si 7.628 0.038 43.955", "Ni 5.737 3.355 46.243", "Si 5.765 3.339 48.590", "Si 1.892 5.575 47.051", "Ni 3.848 2.228 49.360", "Si 3.845 2.224 51.691", "Si -0.005 4.447 50.160", "Ni 1.921 1.112 52.450", "Si 5.771 3.335 53.209", "F 1.890 5.590 35.050"]}, "notes_on_the_results": {"warnings": ["On some of the other sites r²SCAN's Fermi level reaches a band edge, which limits their shifts.", "Inside NiSi₂, r²SCAN puts F 0.95 eV lower in place of Si, so the main value from there isn't counted from its lowest site."]}, "run_times": ["r²SCAN relaxation in our DFT code, 46 runs (144 to 145 atoms): 82 to 575 s each on 16 vCPUs (AMD EPYC, Intel Xeon).", "search of the dopant's sites with the learned potential PET-MAD (144 atoms): 559 s on 16 vCPUs (Intel Xeon).", "r²SCAN single point in our DFT code, 24 runs (2 to 145 atoms): 3 to 364 s each on 16 vCPUs (AMD EPYC, Intel Xeon).", "HSE06 single point in our DFT code, 8 runs (144 to 145 atoms): 208 to 360 s each on 32 vCPUs (AMD EPYC).", "r²SCAN relaxation in our DFT code, 4 runs (576 to 577 atoms): 616 to 801 s each on 60 vCPUs (AMD EPYC, Intel Xeon).", "r²SCAN single point in our DFT code, 4 runs (576 to 577 atoms): 684 to 798 s each on 60 vCPUs (Intel Xeon).", "r²SCAN band edges of a bulk crystal in our DFT code, 2 runs (2 atoms): 5 s each on 16 vCPUs (AMD EPYC).", "HSE06 band edges of a bulk crystal in our DFT code (2 atoms): 7 s on 16 vCPUs (AMD EPYC)."]}